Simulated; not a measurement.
{"formula": "CuGaO2", "space_group": "R-3m", "property": "quasiparticle band gap", "method": {"name": "G₀W₀ from r²SCAN with the DFT code's correction for the incomplete basis, without phonons or spin–orbit coupling, but for the values that name the coupling", "program": "The DFT code, with the basis correction from", "known_error": "In our tests on 40 compounds of Cu, G₀W₀ from r²SCAN with the basis correction and the self-energy's diagonal alone missed 26 measured band gaps by 0.3 eV on average (by 14% in the median) and by 0.8 at worst, and was too wide in 6 and too narrow in 20. It lay from 0.19 eV below to 0.78 eV above the 14 measured optical gaps, which excitons can lower, and differed from them by 7% in the median. Spin–orbit coupling was included in those tests."}, "notes": ["For the gap with spin–orbit coupling, each band edge is moved as the coupling moves it in r²SCAN.", "Excitons absorb light below this gap: by some tens of meV in a covalent semiconductor, by up to several tenths of an eV in an oxide, and by 1 to 4 eV where molecular ions or separate groups, such as NO₂⁻ or VO₄³⁻, hold them.", "Coordinates of k are in the reciprocal axes of the conventional cell."], "structure": {"cell": {"a": 2.966, "c": 17.148}, "sites": [["Cu", "3a", 0, 0, 0], ["Ga", "3b", 0, 0, 0.5], ["O", "6c", 0, 0, 0.1079]], "relaxed_in": "r²SCAN", "starting_structure": "a calculated one from the Materials Project"}, "values": {"band_gap_eV": 2.45, "gap_type": "indirect", "valence_top_at": "near k = (0.25, 0.38, 1)", "conduction_bottom_at": "Γ", "least_direct_gap_eV": 3.67, "least_direct_gap_at": "Γ", "numerical_error_eV": 0.25, "quasiparticle_weight_at_valence_top": 0.69, "quasiparticle_weight_at_conduction_bottom": 0.76, "gap_between_the_same_states_in_r²SCAN_eV": 1.3, "gap_between_the_same_states_with_bare_exchange_eV": null, "band_gap_with_spin_orbit_eV": 2.44, "least_direct_gap_with_spin_orbit_eV": 3.62}, "measured": ["Measured: band gap 2.55 eV (powder, optical absorption).", "Measured on GaCuO2 (Pna21): band gap 1.47 eV (powder, diffuse reflectance absorption edge).", "Measured on GaCuO2 (Pna21): optical gap 1.47 eV (at an unstated temperature, by diffuse reflectance, on a powder)."], "ground_state": {"method": "r²SCAN", "program": "dft", "energy_above_hull_meV_per_atom": 0, "band_gap_eV": 1.3, "magnetic_order": "none"}, "notes_on_the_results": {"notes": ["On 400 k-points, with the screening and the empty bands cut off at 100 eV, G₀W₀'s gap is an unconverged 2.26 eV between the final edge states. Extrapolating the mesh, from 256 and 400 points, changes that by 0.00 eV. The DFT code's own correction for the incomplete basis, taken from two further runs on that finer mesh, one without it and one with it and with the program's own choice of bands and screening cutoff, changes it by +0.19 eV. An edge lies between the mesh's points, where the correction is interpolated. The numerical error is about ±0.25 eV, mostly from the basis. The basis's share of that error isn't measured for this crystal, but is taken as 40% of the correction, and at least 0.25 eV.", "An edge lies at a k-point that only the coarser mesh has, so the gap with bare exchange isn't given.", "The compact d levels of Cu converge very slowly with the basis in GW, so where they form a band edge, the gap rests on the DFT code's correction for that basis, and may be off by a few tenths of an eV.", "Spin–orbit coupling changes r²SCAN's gap by under 0.02 eV.", "As is usual, this G₀W₀ takes only the self-energy's diagonal, and linearises the quasiparticle equation. The weights Z are from the runs without the basis correction.", "The DFT code gives the quasiparticle levels and their correction for the basis, and our own scripts extrapolate them in k-points and interpolate them onto a denser mesh of k-points."]}, "run_times": {"this_property": ["G₀W₀@r²SCAN quasiparticle energies with their ground state, 2 runs (4 atoms, 121 bands, 100 eV screening cutoff): 96 s (256 k-points) and 5.8 min (400 k-points) on 4 vCPUs (AMD EPYC).", "r²SCAN single point with band energies, 2 runs (4 atoms, 256 k-points): 3 s (bands at 2 k-points) and 4 s (bands at 75 k-points) on 4 vCPUs (Intel Xeon).", "G₀W₀@r²SCAN quasiparticle energies without the basis correction, with their ground state (4 atoms, 400 k-points, 121 bands, 100 eV screening cutoff): 39 s on 4 vCPUs (AMD EPYC).", "G₀W₀@r²SCAN quasiparticle energies with the basis correction, with their ground state (4 atoms, 400 k-points, 95 bands, 100 eV screening cutoff): 39 s on 4 vCPUs (AMD EPYC).", "r²SCAN+SOC single point with band energies (4 atoms, 256 k-points, with a search for the band edges): 16 s on 4 vCPUs (AMD EPYC).", "Together these used 36 vCPU-minutes."]}}